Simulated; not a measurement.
{"formula": "V6GaAs", "space_group": "Pm-3", "property": "plasma frequency and Fermi velocity", "method": {"name": "r²SCAN", "program": "The DFT code and BoltzTraP2 26.3.1", "known_error": "In our tests on 28 metals, its plasma frequencies missed the measured ones by 13% in the median and were mostly too high, most of all in the magnets Fe and FeSn, at 1.7 and 2.6 times the measured."}, "notes": ["BoltzTraP2 interpolated the bands from 292 irreducible k-points. The sums over the Fermi surface are at 300 K, without spin–orbit coupling. The plasma frequency is Drude's, unscreened. All electrons are taken to have one mean free path λ, which isn't calculated. Correlations that make electrons heavier are left out.", "These are the figures of the magnetic order that is given, and can change much with that order."], "caution": "The crystal's structure or ground state is in some doubt; see the notes after the results.", "structure": {"cell": {"a": 4.732}, "sites": [["V", "6f", 0.2533, 0, 0.5], ["Ga", "1a", 0, 0, 0], ["As", "1b", 0.5, 0.5, 0.5]], "relaxed_in": "r²SCAN", "starting_structure": "a calculated one, made by putting other elements into a structure from the Materials Project or the Crystallography Open Database and relaxing it with the learned potential PET-OMat"}, "values": {"plasma_frequency_eV": 3.38, "rms_fermi_velocity_1e5_m_per_s": 2.13, "resistivity_times_mean_free_path_1e-16_ohm_m2": 10.0, "spin_polarisation_of_current_percent": -14}, "ground_state": {"method": "r²SCAN", "program": "dft", "energy_above_hull_meV_per_atom": 26, "magnetic_order": "ferromagnetic", "kind_of_order_is_decided_in_this_method": false}, "notes_on_the_results": {"notes": ["The mean plasma frequency is 2.22 eV for the majority spin and 2.55 eV for the minority spin, which add in squares. In these sums the two spins have 0.36 and 0.91 states per eV and atom, with root-mean-square velocities of 2.63 and 1.90 × 10⁵ m/s. With one relaxation time, the current's spin polarisation is 14%, in favour of the minority spin.", "The remaining notes are on the crystal's structure and ground state.", "The magnetic order is undecided, since the lowest states are too close to rank with confidence. DFT often gives a metal weak moments that the real one lacks, so this one's may not be real."]}, "run_times": {"this_property": ["r²SCAN single point with band energies (8 atoms, 864 k-points, bands at 48 k-points, spin-polarised): 20 s on 4 vCPUs (AMD EPYC).", "r²SCAN single point with band energies, 4 runs (8 atoms, 864 k-points, spin-polarised): from 10 s (bands at 121 k-points) to 20 s (bands at 320 k-points) on 16 vCPUs (AMD EPYC), summing to 59 s.", "BoltzTraP2, band interpolation and Boltzmann transport, 3 runs (8 atoms, 18 bands): from 6 s (48 irreducible k-points) to 8 s (292 irreducible k-points) on 4 vCPUs (AMD EPYC), summing to 21 s.", "Together these used 18 vCPU-minutes."]}}